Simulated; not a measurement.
{"material": "amorphous Si₅₈Zn₂₇La₁₅ oxide", "nominal_atomic_percent": {"La": 5.65, "O": 62.34, "Si": 21.85, "Zn": 10.17}, "how_its_cells_were_made": "The learned potential PET-MAD-S 1.6 cooled 6 melts of about 100 atoms (starting temperature 3700 to 4000 K) at 80 to 88 K/ps, with its pressure corrected to DFT's, to 45% of their starting temperature, and then to 300 K in a few ps. VASP, in r²SCAN+rVV10 without spin, then relaxed each glass's atoms and volume at 0 K. Springs kept the hot anions from pairing. So fast a quench leaves more disorder than a real glass has, and the composition may really crystallise or unmix.", "cell": "Number 3 of 6. One cell's values scatter about the glass's.", "atoms_in_the_cell": {"La": 6, "O": 63, "Si": 22, "Zn": 10}, "structure": {"method": "A learned potential's quench, last relaxed in r²SCAN+rVV10 by our DFT code.", "cubic_cell_side_angstrom": 10.938, "positions_angstrom": {"La": [[4.04, 4.47, 9.43], [8.85, 2.82, 8.05], [4.27, 8.51, 8.68], [8.25, 3.33, 1.05], [4.44, 4.81, 3.27], [0.58, 4.19, 3.47]], "O": [[0.56, 9.56, 9.16], [2.54, 8.41, 7.14], [5.58, 0.6, 5.02], [7.21, 9.97, 6.44], [4.82, 10.63, 7.42], [6.89, 8.28, 10.21], [9.62, 7.8, 9.97], [0.98, 2.84, 6.05], [5.3, 6.31, 10.08], [6.73, 1.6, 7.14], [9.84, 0.98, 7.56], [10.23, 9.79, 1.4], [9.65, 5.57, 4.65], [7.47, 5.0, 3.17], [5.98, 7.25, 1.57], [0.9, 7.96, 2.47], [1.2, 0.95, 2.83], [2.88, 6.58, 9.21], [5.1, 9.5, 0.56], [1.08, 6.99, 0.15], [2.59, 4.82, 7.13], [8.35, 5.42, 7.92], [9.16, 1.3, 1.01], [6.67, 7.4, 7.27], [7.31, 1.82, 3.42], [1.5, 4.62, 10.18], [3.15, 1.39, 0.98], [10.14, 9.19, 3.96], [0.68, 7.59, 5.71], [0.39, 6.31, 8.47], [2.13, 5.59, 2.27], [3.06, 10.0, 9.76], [9.24, 7.45, 2.19], [5.21, 8.64, 5.64], [9.44, 8.86, 7.67], [7.75, 7.93, 4.8], [5.63, 3.31, 4.83], [5.77, 4.78, 7.74], [9.41, 0.77, 4.8], [10.41, 4.86, 1.11], [7.65, 10.08, 1.1], [7.33, 2.55, 9.83], [1.78, 0.96, 8.57], [4.83, 9.1, 3.11], [1.03, 0.37, 0.11], [10.07, 3.32, 10.04], [4.77, 2.11, 9.3], [2.71, 4.0, 4.59], [6.41, 10.88, 9.72], [4.45, 3.77, 0.97], [7.74, 5.81, 0.24], [1.01, 2.85, 1.1], [3.33, 7.73, 1.34], [0.85, 10.35, 5.91], [3.61, 2.52, 6.76], [8.45, 3.29, 5.29], [4.16, 6.8, 4.17], [7.1, 5.48, 5.63], [9.17, 10.41, 9.99], [2.73, 9.05, 4.65], [5.85, 1.56, 0.69], [9.64, 2.91, 3.11], [4.7, 2.03, 2.93]], "Si": [[6.11, 1.54, 10.0], [1.56, 1.3, 1.32], [9.12, 10.71, 0.66], [2.46, 3.53, 6.15], [4.74, 8.41, 1.68], [10.34, 8.61, 2.48], [5.81, 1.9, 4.09], [8.76, 2.08, 4.17], [6.77, 8.43, 5.97], [6.54, 6.82, 10.92], [6.05, 0.25, 6.55], [1.41, 6.22, 9.7], [1.88, 7.02, 1.6], [8.2, 4.81, 4.64], [1.62, 10.69, 9.66], [1.65, 8.93, 5.88], [9.93, 9.2, 9.21], [6.59, 9.75, 10.88], [4.49, 2.19, 1.32], [6.95, 5.76, 7.21], [0.28, 3.87, 0.06], [4.16, 8.37, 4.43]], "Zn": [[0.71, 1.15, 6.96], [9.82, 7.52, 5.0], [5.48, 3.12, 6.74], [9.59, 6.55, 0.48], [1.74, 6.5, 6.98], [9.5, 6.86, 8.24], [9.25, 10.49, 6.49], [0.18, 0.01, 4.08], [3.63, 1.04, 8.1], [7.54, 7.0, 2.99]]}}, "density": {"method": "The volume that VASP's r²SCAN+rVV10 gave after the learned potential's quench.", "known_error": "It was 4% from the measured density (root mean square) in 45 oxide glasses and dense films.", "g_per_cm3": 3.95}, "thermal_conductivity": {"method": "Calculated by the harmonic theory of Allen and Feldman, in r²SCAN+rVV10 without spin, by our plane-wave PAW DFT code. That relaxed the cell's atoms again at its volume, to 0.003 eV/Å, and found its force constants by perturbation theory, at 500 eV and Γ. They were interpolated to 4×4×4 wavevectors, with the long-ranged forces of the Born charges. A mode's diffusivity sums its couplings to the others by the heat flux, and we gave that sum's delta function a Gaussian's standard deviation of 1.3 meV, which is four spacings of the lower half of the modes. The modes have Bose–Einstein statistics, and the structure is frozen at every temperature. Anharmonicity, the long free paths of sound waves, any electrons' heat and a film's interfaces are left out.", "known_error": "It usually reads low, and it failed its check on films. For about 55 bulk oxide glasses at room temperature, it gave a median 0.8 of the measured value, and 0.65 to 1.1 for eight in ten. About a quarter of those were measured as diffusivities, which we multiplied by our own heat capacities. For 19 oxide and nitride films the median was 0.8 too, but that range was 0.5 to 1.6, and it predicted the changes between one laboratory's films no better than assuming none. In–Zn and In–Ga–Zn oxides read 0.45 to 0.75, and no oxide of Hf or Zr could be checked. Other temperatures are nearly unchecked, and the cold values can be much lower still, as Si₃N₄'s was at 100 K.", "at_300_k_w_per_m_k": 0.668, "along_x_y_and_z_at_300_k_w_per_m_k": [0.721, 0.689, 0.593], "by_temperature_w_per_m_k": {"100 K": 0.376, "150 K": 0.492, "200 K": 0.569, "250 K": 0.625, "300 K": 0.668, "400 K": 0.727, "500 K": 0.765, "600 K": 0.791}}, "dielectric_response": {"method": "Perturbation theory in r²SCAN+rVV10 by our DFT code, on a shifted 2×2×2 mesh, with the ions' part from the harmonic modes at Γ. One soft mode can dominate that part in a cell.", "known_error": "These weren't themselves checked against measurements. In 356 oxide cells both constants were a median 2% above those of a method in VASP, whose static constant erred by about 25% against measured oxides. That one was 1.6 to 1.8 times too high for five of nine films with much La or Zr, and only 0.4 to 0.6 of the four highest measured constants, those of Nb₂O₅, SrTa₂O₆, LaLuO₃ and a bismuth borate.", "electronic_dielectric_constant": 2.95, "static_dielectric_constant": 9.73, "mean_born_charges_e": {"La": 4.01, "O": -1.86, "Si": 3.26, "Zn": 2.11}}, "run_times": ["r²SCAN+rVV10 relaxation, perturbation theory with a field and Allen–Feldman sums in our DFT code (101 atoms): 452 s on 16 vCPUs (AMD EPYC)."]}